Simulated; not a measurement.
{"formula": "Sc2MnPd", "space_group": "P4/mmm", "property": "magnetic ground state among collinear orders", "method": {"name": "r²SCAN", "program": "dft", "known_error": "On metals of V to Ni other than oxides and halides in our tests, it told rightly whether a magnet has a net moment or is an antiferromagnet in 82 of 96, made strong magnets' net moments 14% too large on average, and gave moments to 13 of 22 that have no magnetic order. Its competing phases and elements may have used any of our builds. Put on one zero, their energies agreed within 0.13 meV per atom in nine of ten, but about one magnetic run in fifty ended in another state."}, "notes": ["The moments are spins alone, and a site's is that within a sphere whose radius is about 0.4 of its atom's shortest bond.", "Moments that are too large can reverse the polarisation's sign, as they do in iron.", "In our tests r²SCAN made most magnetic metals' net moments too large, a few by over half. A weak moment can be several times too large, and even a large one may not be real."], "caution": "Some of these results are doubtful; see the notes after them.", "structure": {"cell": {"a": 3.371, "c": 6.494}, "sites": [["Sc", "2g", 0, 0, 0.2539], ["Mn", "1c", 0.5, 0.5, 0], ["Pd", "1d", 0.5, 0.5, 0.5]], "relaxed_in": "r²SCAN", "starting_structure": "a calculated one from the Alexandria database"}, "values": {"magnetic_order": "ferromagnetic", "kind_of_order_is_decided_in_this_method": true, "net_moment_μB_per_formula_unit": 3.32, "magnetisation_T": 0.52, "site_moments_μB": {"Sc": -0.18, "Mn": 3.86, "Pd": 0.04}, "spin_polarisation_at_fermi_level_percent": -20, "list_of_orders": [{"order": "parallel spins", "energy_meV_per_magnetic_atom": 0}, {"order": "spins opposed in 1/4 of the Mn–Mn pairs at 3.37 Å and none at 6.48 Å", "energy_meV_per_magnetic_atom": 70}, {"order": "spins opposed in half of the Mn–Mn pairs at 3.37 Å and none at 6.48 Å", "energy_meV_per_magnetic_atom": 71}, {"order": "spins opposed in none of the Mn–Mn pairs at 3.37 Å and all at 6.48 Å", "energy_meV_per_magnetic_atom": 83}, {"order": "spins opposed in all of the Mn–Mn pairs at 3.37 Å and none at 6.48 Å", "energy_meV_per_magnetic_atom": 259}]}, "ground_state": {"method": "r²SCAN", "program": "dft", "energy_above_hull_meV_per_atom": 50}, "notes_on_the_results": {"notes": ["By their coarse meshes of k-points, the list's energies can be several meV off.", "The polarisation is averaged over about 0.1 eV, and is negative since it favours the minority spin.", "This is the lowest state found from seven collinear starts. The list's distances and energies, per Mn, are from rougher runs with fewer k-points, on the structure relaxed from parallel spins. With the two compared states relaxed and with the full k-points, the best other state (spins opposed in half of the pairs at 3.37 Å and none at 6.48 Å) lies 21 meV per Mn higher. The list leaves out further states, from +144 up.", "The best other state, which lay at +71 meV per Mn in the rougher runs, has relaxed into a structure that differs from the ground state's by a strain of up to 4.5% and shifts of up to 0.05 Å. A start with parallel spins that is relaxed from there reaches no clearly lower form."]}}